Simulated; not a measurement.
{"formula": "AgAu3Zn", "space_group": "P-1", "property": "optical response and colour of a metal", "method": {"name": "r²SCAN", "program": "dft", "known_error": "In our tests on 21 metals, its reflectance near 633 nm missed the measured one by 4 percentage points in the median, but by 19 to 28 in copper, TiN and AuAl₂, and in an earlier test by 38 in VN."}, "notes": ["The spectrum is that of independent particles, without local fields or spin–orbit coupling. The free electrons' damping isn't calculated, but taken as 0.1 eV. The transitions between bands are smeared by 0.1 eV, and their lifetimes, which would smooth peaks and dips, are left out.", "A reflectance is a flat surface's at normal incidence, and the colour is that of its mirror reflection in daylight. They and ε are means over polarisations. The film is free-standing and has that mean ε, and the sunlight is AM1.5G. The sphere is far smaller than the wavelength, and a value for a range is a mean over photon energy.", "r²SCAN puts the filled d bands of Ag and Au too high, so any transitions from them begin too low, in a true metal by some tenths of an eV.", "The lowest plasmon is taken as the first energy at which ε₁ rises through zero with an ε₂ under 2, or under 5 if that zero is sharp.", "The remaining notes are on the crystal's structure and ground state.", "The crystal's structure is within 0.1 Å of space group C2/m."], "structure": {"cell": {"a": 2.94, "b": 7.592, "c": 7.859, "alpha": 103.81, "beta": 100.59, "gamma": 90.06}, "sites": [["Ag", "2i", 0.0942, 0.043, 0.1868], ["Au", "2i", 0.3016, 0.156, 0.6032], ["Au", "2i", 0.3084, 0.6488, 0.6164], ["Au", "2i", 0.499, 0.2882, 0.9995], ["Zn", "2i", 0.1111, 0.5595, 0.2221]], "relaxed_in": "r²SCAN", "starting_structure": "a calculated one from the Alexandria database"}, "values": {"unscreened_plasma_energy_of_free_electrons_eV": 7.4, "least_unscreened_plasma_energy_over_polarisations_eV": 6.87, "polarisation_of_plasmon_and_onset": "in the direction in which the crystal conducts best", "lowest_plasmon_eV": null, "interband_onset_eV": null, "reflectance_percent": {"450 nm": 54, "550 nm": 81, "633 nm": 88, "650 nm": 89}, "permittivity_at_633_nm": {"ε1": -17, "ε2": 5.3}, "interband_ε2": {"0.5 eV": 105, "0.75 eV": 55, "1 eV": 29, "1.25 eV": 15, "1.5 eV": 8.6, "2 eV": 4.5, "3 eV": 6.1, "5 eV": 4.5}, "plasmonic_quality_−ε1/ε2_at_633_nm": 3.3, "colour_CIELAB": {"L*": 92, "a*": -2, "b*": 20, "C*": 20}, "sunlight_absorbed_by_an_opaque_piece_percent": 18, "daylight_through_a_10_nm_film_percent": 47, "width_of_hyperbolic_range_eV": 0.0, "absorption_of_a_small_sphere_in_water_um2_per_um3": {"400 to 700 nm": 30, "700 to 1350 nm": 1.2}, "mean_interband_ε2_from_800_to_2500_nm": 36}, "ground_state": {"method": "r²SCAN", "program": "dft", "energy_above_hull_meV_per_atom": 0, "magnetic_order": "none"}, "notes_on_the_results": {"notes": ["The free electrons' plasma energy is 7.40 eV (7.9 along a, 7.4 nearly perpendicular to the ab plane and 6.9 at 3° from b). The plasmon is given for light polarised in the direction in which the crystal conducts best. That polarisation's ε₁ first rises through zero at 5.92 eV, but with an ε₂ of 4.0 that is too damped to count as a plasmon. With such a loss a zero counts only if its width is under a fifth of its energy, and this one's width is more than that energy. That polarisation has no plasmon up to 23 eV.", "Up to 8 eV, the mean ε₂ of the transitions between bands has a local peak of 6.8 at 3.3 eV. For light polarised in the direction in which the crystal conducts best, the ε₂ of the transitions between bands is already over 1 at 0.3 eV, the lowest energy that is looked at, so no onset is given.", "At 633 nm, depending on the polarisation, the reflectance runs from 83 to 92%, a contrast of 9 points.", "The absorption of a small sphere of it in water has no strong, clear peak between 0.5 and 5 eV, but rises to 86 μm² per μm³ by 5 eV. The sphere's plasmon needs ε₁ near −3.5 and a small ε₂.", "From 5.83 eV to 6.16 eV, ε₁ is negative for one polarisation and positive for another. But to count as hyperbolic it has to be larger in size than ε₂ in both, and no such range is 0.05 eV wide. Within that stretch it comes nearest at 5.94 eV, where ε is −0.15 + 3.9i nearly perpendicular to the ab plane and 0.14 + 3.7i nearly perpendicular to the ac plane."]}, "run_times": {"this_property": ["r²SCAN single point with independent-particle optics (10 atoms, 400 k-points, 200-point k-mesh for the optics, 141 bands, k·p interpolation between the k-points): 82 s on 16 vCPUs (AMD EPYC)."]}}